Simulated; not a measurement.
{"material": "amorphous SiO₂/largely crystalline HfO₂ with an oxide layer of Ti, at 3.6×10¹⁴ cations/cm²", "family": "thinner and thicker dipole layers between amorphous silica and largely crystalline hafnia", "design": {"dopant": "Ti", "codopant": null, "share": 50, "cations": 4}, "added_cations_1e14_per_cm2": {"Ti": 3.63}, "method": "Learned potentials made this structure. NEP89 quenched the two films, and PET-MAD relaxed them, and then, with every mass set to 25 u, melted the middle of the stack at 5000 K, held it at 3200 K for 4.5 ps, cooled it to 1400 K in 9 ps and then to 100 K, and relaxed it. r²SCAN at 500 eV (PAW, Γ point, dipole correction) then relaxed it for up to 12 steps, towards 0.12 eV/Å. Atoms tagged 0 stayed where the potentials put them, and those tagged 2 moved as one body. The undoped stacks' and crystalline oxides' values were calculated beforehand in the DFT code, with the same PAW files. A threshold shift is the vacuum step of a blank, which is the same stack with a layer of HfO₂, less this stack's. The blank's layer has as many cations as this one. What HSE06 adds to the blank is taken from a blank with eight. No cell was tested for whether bonds still join the silica to the hafnia.", "check_against_measurements": "At this dose the method failed its check. With La, Al and Y, mean shifts from the blank were 0.165 V off, where predicting no shift gives 0.166, though the three came out in the measured order. From the stack with no layer, which wasn't the check's zero, they were 0.05 V off. The measured values were interpolated or scaled from other doses, and the other elements and quantities are unchecked at this one. Measured with Ti alone, in other stacks: about +0.25 V for 1 nm of its oxide (Maeng et al., Applied Physics Letters 96, 082905, 2010).", "limits": "There is no silicon channel, gate metal or fixed charge, and the layer was put at the interface by hand. The potentials have no explicit long-range electrostatics. PET-MAD's energies favour large dipoles more than r²SCAN's do, so it probably exaggerates differences between layers. The slab's free faces can set its gap. The melt's height is fixed by an assumed volume for each oxide, which the added thickness mostly repeats.", "note": "This is one small glass. Its step scatters from glass to glass by 0.6 to 1.2 V, depending on the layer, so only the mean of many is a prediction. A state's shares are as the DFT code divides it among the atoms, and another division would give other shares.", "zero_of_the_shifts": "The blank only adds HfO₂ to HfO₂, which should shift nothing, yet its vacuum step lies 0.21 ± 0.05 V from that of the stack with no layer, for an unknown cause. So the zero of these shifts is unsure by about that much, and those from the blank were mostly more negative than the measured ones. This layer's mean shift is negative from the blank and positive from the stack with no layer, so the calculation doesn't show which way it moves a threshold.", "threshold_shift_of_all_cells_V": {"mean": -0.083, "standard_error": 0.065, "cells": 126, "mean_from_the_stack_with_no_layer": 0.122}, "r2SCAN": {"vacuum_step_hafnia_less_silica_eV": -0.894, "slab_gap_eV": 3.206, "highest_filled_state_shares": {"O": 0.94, "Si": 0.0, "Hf": 0.06, "Ti": 0.0}, "lowest_empty_state_shares": {"O": 0.2, "Si": 0.0, "Hf": 0.04, "Ti": 0.76}, "threshold_shift_V": -0.295, "largest_force_left_eV_per_angstrom": 0.116, "dopants": {"Ti": {"effective_coordination_number": 3.57, "oxygen_bond_angstrom": 1.822, "share_of_its_oxygens_on_Si": 0.31, "share_of_its_oxygens_on_Hf": 0.62}}, "Si_O_Si_bridges": 42, "oxygens_on_one_Si": 12, "O_O_bonds": 0}, "structure_from_the_learned_potentials": {"cell_angstrom": [10.5, 10.5, 28.0], "elements": "O O Si O O O O O O O Si O O O Si Si O O Si Si O O Si Si O O Si O Si Si O Si Si Si Si Si O Si Si O Si O Si O O O O O Si O O O O O O Si O O O O O O O Si O O Si O O O O O O Hf Hf Hf O O O Hf O O O O O Hf O O O Hf Hf Hf O O O Hf O O O O O Hf O O O O O O O Hf O O O O Hf O Hf O O Hf Hf O O O Hf O O O O O Hf O Hf Hf Hf Hf O Hf O O O Hf O Hf O Ti Ti Ti O Ti O O O O O O", "tags": "101000101101001011110110100000111000111111111010111100001000001000010111221122212111221111121222212112122121221211111212211122222221111211122221111111111111", "positions_angstrom": [[8.5, 8.93, 10.115], [10.096, 2.97, 6.222], [1.158, 9.674, 11.286], [10.276, 7.886, 8.345], [8.275, 9.634, 7.702], [0.673, 5.413, 7.464], [8.303, 4.888, 10.517], [6.567, 9.819, 5.557], [1.232, 6.243, 9.936], [0.911, 0.644, 11.908], [7.968, 6.648, 6.571], [6.236, 6.423, 13.239], [10.433, 0.871, 7.767], [6.603, 4.826, 8.563], [6.461, 7.556, 12.098], [10.237, 1.318, 6.212], [4.912, 1.61, 14.711], [10.009, 1.903, 13.692], [9.978, 1.398, 12.18], [2.425, 5.614, 10.904], [8.426, 7.992, 5.715], [3.882, 7.153, 15.166], [5.954, 2.25, 15.779], [3.906, 7.888, 8.121], [6.102, 9.171, 14.395], [9.047, 0.356, 5.588], [1.273, 0.52, 8.598], [5.052, 3.951, 6.742], [8.095, 9.594, 6.089], [8.754, 8.41, 8.654], [5.598, 4.586, 10.799], [3.865, 8.245, 10.988], [3.262, 2.643, 9.973], [2.573, 0.771, 6.058], [4.541, 2.48, 7.192], [5.128, 10.182, 6.222], [2.586, 9.013, 11.636], [10.406, 5.38, 15.331], [8.898, 9.188, 11.65], [7.843, 8.32, 12.489], [6.804, 5.392, 10.081], [5.148, 8.497, 11.93], [5.89, 3.07, 11.279], [2.698, 4.124, 10.292], [4.335, 2.317, 11.246], [2.347, 10.496, 7.493], [7.108, 1.405, 16.519], [4.578, 6.407, 7.972], [8.742, 3.376, 10.073], [2.399, 5.543, 12.555], [6.66, 6.902, 10.605], [9.753, 2.582, 11.06], [7.896, 7.128, 8.14], [5.435, 1.147, 6.904], [3.135, 2.264, 6.396], [9.962, 4.317, 7.184], [8.807, 0.27, 11.972], [4.354, 2.448, 8.799], [2.32, 7.533, 7.882], [6.473, 6.124, 6.214], [8.878, 5.3, 6.461], [1.109, 0.936, 5.377], [4.11, 8.751, 9.478], [0.96, 6.769, 8.358], [9.624, 3.639, 8.631], [4.681, 8.892, 7.107], [5.628, 5.337, 7.365], [1.996, 1.725, 9.491], [3.78, 10.468, 5.298], [10.45, 8.723, 11.834], [7.327, 9.049, 16.983], [0.987, 9.858, 9.675], [5.768, 5.624, 20.691], [7.023, 2.122, 22.273], [0.648, 5.543, 18.532], [6.109, 2.084, 18.668], [8.491, 5.626, 20.878], [5.769, 2.122, 20.69], [5.731, 0.373, 22.647], [3.342, 7.295, 17.424], [5.729, 7.378, 22.647], [7.245, 0.374, 18.859], [2.254, 2.287, 16.935], [3.667, 4.292, 14.881], [0.476, 3.874, 22.639], [9.607, 7.374, 21.166], [4.704, 9.074, 16.903], [9.848, 0.387, 19.036], [9.774, 7.326, 18.978], [0.764, 9.05, 18.567], [8.653, 0.269, 17.35], [7.025, 9.12, 22.273], [4.669, 0.343, 18.932], [3.243, 2.125, 20.887], [5.771, 9.119, 20.689], [9.606, 3.874, 21.165], [0.477, 0.373, 22.64], [1.824, 7.265, 18.876], [8.493, 9.123, 20.879], [9.966, 3.857, 19.009], [2.174, 8.92, 17.086], [4.355, 7.377, 21.177], [2.217, 5.637, 16.985], [8.172, 7.372, 22.696], [2.918, 3.874, 22.699], [4.77, 5.622, 17.233], [5.73, 3.876, 22.648], [4.608, 3.835, 19.088], [8.17, 3.874, 22.691], [1.768, 9.123, 22.272], [7.235, 2.597, 10.391], [0.476, 7.374, 22.64], [1.829, 0.378, 18.575], [7.206, 7.186, 18.605], [6.108, 5.438, 18.666], [2.429, 2.388, 13.576], [0.688, 2.188, 18.494], [0.519, 5.618, 20.683], [1.934, 3.91, 18.79], [1.769, 5.622, 22.271], [7.024, 5.624, 22.272], [2.006, 0.35, 15.36], [9.133, 5.257, 14.332], [6.523, 3.707, 15.444], [9.606, 0.375, 21.167], [3.241, 9.126, 20.887], [2.917, 0.374, 22.702], [3.242, 5.626, 20.885], [0.516, 2.122, 20.685], [8.172, 0.372, 22.694], [4.357, 0.375, 21.178], [9.773, 9.028, 17.121], [5.94, 9.198, 18.591], [3.069, 0.253, 16.956], [0.967, 2.023, 15.053], [4.357, 3.876, 21.176], [7.129, 3.781, 18.479], [3.387, 3.977, 17.378], [7.243, 6.698, 15.915], [0.518, 9.119, 20.685], [8.489, 2.123, 20.878], [1.77, 2.123, 22.271], [2.915, 7.374, 22.7], [7.216, 5.279, 14.522], [0.584, 3.953, 15.583], [2.757, 5.893, 14.381], [5.777, 8.109, 15.542], [8.575, 7.505, 17.389], [3.651, 6.661, 10.745], [4.09, 2.878, 13.65], [5.971, 3.205, 12.878], [9.87, 6.027, 16.793], [4.614, 7.521, 19.046], [4.864, 2.37, 17.041], [1.042, 6.38, 14.726], [10.129, 1.58, 16.772]]}, "structure_after_r2SCAN": {"cell_angstrom": [10.5, 10.5, 28.0], "elements": "O O Si O O O O O O O Si O O O Si Si O O Si Si O O Si Si O O Si O Si Si O Si Si Si Si Si O Si Si O Si O Si O O O O O Si O O O O O O Si O O O O O O O Si O O Si O O O O O O Hf Hf Hf O O O Hf O O O O O Hf O O O Hf Hf Hf O O O Hf O O O O O Hf O O O O O O O Hf O O O O Hf O Hf O O Hf Hf O O O Hf O O O O O Hf O Hf Hf Hf Hf O Hf O O O Hf O Hf O Ti Ti Ti O Ti O O O O O O", "tags": "101000101101001011110110100000111000111111111010111100001000001000010111221122212111221111121222212112122121221211111212211122222221111211122221111111111111", "positions_angstrom": [[8.4, 8.819, 10.116], [10.096, 2.97, 6.222], [1.064, 9.608, 11.248], [10.276, 7.886, 8.345], [8.275, 9.634, 7.702], [0.673, 5.413, 7.464], [8.259, 4.843, 10.533], [6.567, 9.819, 5.557], [1.173, 6.229, 9.913], [0.771, 0.574, 11.844], [7.968, 6.648, 6.571], [6.072, 6.32, 13.301], [10.433, 0.871, 7.767], [6.603, 4.826, 8.563], [6.359, 7.48, 12.191], [10.237, 1.318, 6.212], [4.925, 1.3, 14.261], [9.778, 1.662, 13.644], [9.822, 1.294, 12.103], [2.349, 5.55, 10.834], [8.426, 7.992, 5.715], [3.553, 6.637, 15.018], [5.747, 1.776, 15.571], [3.906, 7.888, 8.121], [5.856, 8.809, 14.378], [9.047, 0.356, 5.588], [1.273, 0.52, 8.598], [5.052, 3.951, 6.742], [8.095, 9.594, 6.089], [8.754, 8.41, 8.654], [5.541, 4.547, 10.755], [3.793, 8.201, 11.009], [3.25, 2.639, 9.937], [2.573, 0.771, 6.058], [4.541, 2.48, 7.192], [5.128, 10.182, 6.222], [2.503, 8.981, 11.613], [10.101, 4.705, 15.193], [8.794, 9.084, 11.643], [7.762, 8.241, 12.539], [6.772, 5.379, 10.089], [5.073, 8.445, 11.944], [5.929, 3.065, 11.239], [2.698, 4.127, 10.121], [4.309, 2.345, 11.276], [2.347, 10.496, 7.493], [6.815, 0.831, 16.331], [4.578, 6.407, 7.972], [8.707, 3.35, 10.033], [2.185, 5.251, 12.412], [6.599, 6.849, 10.682], [9.675, 2.526, 11.03], [7.896, 7.128, 8.14], [5.435, 1.147, 6.904], [3.135, 2.264, 6.396], [9.962, 4.317, 7.184], [8.66, 0.18, 11.841], [4.354, 2.448, 8.799], [2.32, 7.533, 7.882], [6.473, 6.124, 6.214], [8.878, 5.3, 6.461], [1.109, 0.936, 5.377], [4.089, 8.702, 9.503], [0.96, 6.769, 8.358], [9.624, 3.639, 8.631], [4.681, 8.892, 7.107], [5.628, 5.337, 7.365], [2.0, 1.692, 9.516], [3.78, 10.468, 5.298], [10.361, 8.651, 11.797], [6.972, 8.398, 16.801], [0.959, 9.828, 9.636], [5.373, 4.927, 20.488], [6.628, 1.425, 22.07], [0.283, 4.872, 18.333], [5.721, 1.405, 18.448], [8.096, 4.929, 20.675], [5.374, 1.425, 20.488], [5.336, -0.324, 22.444], [3.013, 6.642, 17.25], [5.334, 6.682, 22.444], [6.85, -0.301, 18.649], [1.941, 1.595, 16.836], [3.516, 3.876, 14.564], [0.081, 3.177, 22.436], [9.212, 6.677, 20.963], [4.382, 8.371, 16.74], [9.449, -0.293, 18.838], [9.41, 6.647, 18.787], [0.378, 8.345, 18.371], [8.294, -0.4, 17.158], [6.63, 8.424, 22.07], [4.27, -0.32, 18.688], [2.848, 1.428, 20.684], [5.376, 8.422, 20.486], [9.21, 3.177, 20.962], [0.082, -0.324, 22.437], [1.466, 6.58, 18.684], [8.098, 8.426, 20.676], [9.599, 3.165, 18.801], [1.815, 8.25, 16.917], [3.96, 6.68, 20.974], [1.916, 4.986, 16.787], [7.777, 6.675, 22.493], [2.522, 3.177, 22.496], [4.434, 4.948, 17.054], [5.334, 3.179, 22.445], [4.238, 3.121, 18.882], [7.775, 3.177, 22.488], [1.373, 8.426, 22.07], [7.191, 2.562, 10.275], [0.08, 6.677, 22.437], [1.435, -0.32, 18.427], [6.831, 6.517, 18.41], [5.767, 4.758, 18.479], [2.229, 1.881, 13.576], [0.33, 1.521, 18.334], [0.124, 4.921, 20.48], [1.575, 3.26, 18.619], [1.374, 4.925, 22.068], [6.629, 4.927, 22.069], [1.8, -0.274, 15.18], [8.85, 4.557, 14.169], [6.33, 3.267, 15.463], [9.211, -0.322, 20.964], [2.846, 8.43, 20.684], [2.522, -0.322, 22.499], [2.846, 4.929, 20.682], [0.121, 1.425, 20.482], [7.777, -0.324, 22.491], [3.962, -0.322, 20.975], [9.411, 8.354, 16.904], [5.6, 8.497, 18.4], [2.741, -0.458, 16.873], [0.704, 1.383, 15.014], [3.962, 3.179, 20.973], [6.762, 3.087, 18.36], [3.037, 3.321, 17.224], [7.024, 6.102, 15.733], [0.123, 8.422, 20.482], [8.094, 1.426, 20.676], [1.375, 1.426, 22.068], [2.52, 6.677, 22.497], [6.933, 4.65, 14.226], [0.324, 3.324, 15.581], [2.458, 5.414, 14.25], [5.553, 7.528, 15.307], [8.197, 6.83, 17.156], [3.562, 6.616, 10.815], [3.808, 2.466, 13.403], [6.22, 3.231, 12.804], [9.542, 5.371, 16.62], [4.253, 6.833, 18.867], [4.544, 1.759, 16.731], [0.695, 5.731, 14.566], [9.83, 0.868, 16.581]]}, "run_times": ["melt and quench of 2 cells with the learned potential PET-MAD, 64 runs (156 atoms): 2,020 to 5,730 s each on 4 vCPUs (AMD EPYC, Intel Xeon).", "r²SCAN relaxation, 128 runs (156 atoms): 102 to 724 s each on 16 vCPUs (AMD EPYC, Intel Xeon).", "HSE06 single point, 4 runs (156 atoms): 364 to 575 s each on 16 vCPUs (AMD EPYC)."]}